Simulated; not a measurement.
{"formula": "Ca2MnPuO6", "space_group": "R-3", "property": "relaxed structure and formation energy", "method": {"name": "r²SCAN+U (U = 1.7 eV on Mn and 1 eV on Pu)", "program": "dft", "known_error": "On 18 oxides and halides of Np and Pu in our tests, each left out of the fit of its elements' energies, it missed measured formation enthalpies by 0.04 eV per atom on average, but, partly against estimated enthalpies, it put some halides 0.05 to 0.27 too low."}, "notes": ["A learned potential took the relaxation's first steps, and DFT finished it. No distortion of lower symmetry was looked for, except any that an order of spins or orbitals brings, so the crystal may be unstable against one.", "The values with spin–orbit coupling rest on a further run, with no atom moved and the spins started along c. All the others leave it out.", "The hull is built from a list of measured and predicted phases of these elements, in the same method. Most of those were relaxed by a learned potential and then loosely by DFT, which in a few left the potential's cell as it was.", "The energies of the metals with a U, and of O₂, F₂ and Cl₂, each have a shift that is fitted to measured formation enthalpies.", "The density takes Pu's mass number as 244.", "Through its 9 O, Ca shares faces with 1 Mn and 1 Pu, edges with 6 Ca, 3 Mn and 3 Pu, and corners with 6 Ca. Through its 6 O, Mn shares faces with 2 Ca, edges with 6 Ca, and corners with 6 Pu. Through its 6 O, Pu shares faces with 2 Ca, edges with 6 Ca, and corners with 6 Mn.", "The formation energy is relative to fcc Ca, Mn's fitted energy, Pu's fitted energy and O₂'s fitted energy.", "Our list of phases has no other structure of this formula, so none was compared.", "The moments on plutonium are the spins alone, without the orbital moment, which opposes the spin and is usually as large or larger. The real moments on plutonium, and their order, may be quite different, or they may vanish.", "Plutonium has no stable isotope, so this crystal is radioactive.", "The formation energy isn't corrected for spin–orbit coupling.", "In our tests on oxides, the gap in r²SCAN with a U missed measured ones by 0.5 eV on average, and was about as often too wide as too narrow.", "With spin–orbit coupling a gap in r²SCAN+U is usually too narrow, so it needn't be nearer the real one than the gap without.", "r²SCAN+U can choose the wrong magnetic order, or give one to a crystal that really has none."], "caution": "Some of these results are doubtful; see the notes after them.", "values": {"formation_energy_eV_per_atom": -2.93, "energy_above_hull_meV_per_atom": 102, "band_gap_eV": 1.39, "gap_is_direct": true, "least_direct_gap_eV": 1.39, "density_g_per_cm3": 6.25, "volume_Å3_per_atom": 12.62, "magnetic_order": "ferromagnetic", "kind_of_order_is_decided_in_this_method": true, "net_moment_μB_per_formula_unit": 7.0, "band_gap_with_spin_orbit_eV": 1.22, "dimensions_of_bonding": 3, "is_polar": false, "nearest_neighbours_Å": {"Mn–O": 1.93, "Pu–O": 2.2, "Ca–O": 2.34}, "neighbours": {"Ca": "9 O (3 at 2.34, 3 at 2.57 and 3 at 3.10 Å) [3 more O at 3.38 Å]", "Mn": "6 O at 1.93 Å [MnO₆ octahedron]", "Pu": "6 O at 2.20 Å [PuO₆ octahedron, angles 84 to 96°]", "O": "1 Mn at 1.93 Å, 1 Pu at 2.20 Å and 3 Ca (1 at 2.34, 1 at 2.57 and 1 at 3.10 Å)"}, "shortest_distances_of_other_pairs_Å": {"Ca–Mn": 3.14, "Ca–Pu": 3.4, "Ca–Ca": 3.74, "Mn–Pu": 3.98}, "lowest_mixture_of_other_formulas": [{"formula": "Ca2MnO4", "space_group": "I4_1/acd", "share_of_atoms": 0.7, "formation_energy_eV_per_atom": -2.784, "structure_is_from": "the Materials Project"}, {"formula": "PuO2", "space_group": "Fm-3m", "share_of_atoms": 0.3, "formation_energy_eV_per_atom": -3.613, "structure_is_from": "the Materials Project"}], "energy_above_that_mixture_meV_per_atom": 102}, "structure": {"cell": {"a": 5.69, "c": 13.5}, "sites": [["Ca", "6c", 0, 0, 0.2329], ["Mn", "3a", 0, 0, 0], ["Pu", "3b", 0, 0, 0.5], ["O", "18f", 0.033, 0.4239, 0.7491]], "relaxed_in": "r²SCAN+U (U = 1.7 eV on Mn and 1 eV on Pu)", "before_relaxation": {"source": "a calculated one from the Alexandria database", "space_group": "R-3", "cell": {"a": 5.763, "c": 14.099}, "sites": [["Ca", "6c", 0, 0, 0.2287], ["Mn", "3a", 0, 0, 0], ["Pu", "3b", 0, 0, 0.5], ["O", "18f", 0.0044, 0.4047, 0.7549]]}}, "notes_on_the_results": {"notes": ["Occupations of the d and f shells' natural orbitals, out of 1 for each spin, with U = 1.7 eV on Mn and 1 eV on Pu: Mn, majority 0.99 × 3, 0.53 × 2 and minority 0.30 × 2, 0.11 × 3; Pu, majority 0.99, 0.98, 0.97, 0.96, 0.17 × 3 and minority 0.13, 0.12 × 2, 0.05 × 3, 0.00. These 5f orbitals are found without spin–orbit coupling, which would mix them, so the real states are combinations of them.", "The electrons with a U may settle in several states, and this is the lowest that a search found in this cell.", "The band gap is direct, at the zone-boundary point k = (0, 0.5, 1). Both edges of the gap belong to the majority spin. Here k is in the reciprocal axes of the conventional cell."]}, "run_times": {"relaxation_and_ground_state": ["The learned potential PET-OMat, first guess at the structure, which DFT may not use (10 atoms): 8 s on 4 vCPUs (Intel Xeon).", "r²SCAN+U single point, 11 runs (spin-polarised): from 12 s (10 atoms, 50 k-points, light settings) to 2.3 min (10 atoms, 4×4×4 k-mesh) on 4 vCPUs, summing to 14 min.", "r²SCAN+U single point, 9 runs (spin-polarised): from 19 s (20 atoms, 32 k-points, light settings) to 5.2 min (20 atoms, 256 k-points) on 16 vCPUs, summing to 15 min.", "r²SCAN+U search for the lowest filling of the orbitals, 2 runs (10 atoms, 3×3×3 k-mesh, spin-polarised, light settings): 33 s to 6.8 min each on 4 vCPUs.", "r²SCAN+U relaxation, 5 runs (spin-polarised): from 1.9 min (10 atoms, 4×4×4 k-mesh, 8 steps) to 8.4 min (40 atoms, 16 k-points, 7 steps) on 16 vCPUs, summing to 20 min.", "r²SCAN+U relaxation (10 atoms, 4×4×4 k-mesh, spin-polarised, 6 steps): 3.5 min on 4 vCPUs (Intel Xeon).", "r²SCAN+U single point with band energies, 2 runs (10 atoms, 8×8×8 k-mesh, spin-polarised): 17 s (bands at 89 k-points) and 21 s (bands at 12 k-points) on 16 vCPUs (AMD EPYC).", "r²SCAN+U single point with band energies (10 atoms, 4×4×4 k-mesh, bands at 13 k-points, spin-polarised): 44 s on 4 vCPUs (Intel Xeon).", "r²SCAN+U+SOC single point with band energies, 2 runs (10 atoms, 4×4×4 k-mesh): 42 s (bands at 13 k-points) and 90 s (with a search for the band edges over many further k-points) on 16 vCPUs (AMD EPYC).", "Together these used 12 vCPU-hours."]}}